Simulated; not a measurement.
{"formula": "Rb2BeCl4", "space_group": "P2_1/m", "property": "spin–orbit splittings at the band edges", "method": {"name": "r²SCAN with spin–orbit coupling", "program": "dft", "known_error": "In our tests on 11 semiconductors with no atom heavier than tellurium, r²SCAN's split-off energies were typically 5% under the measured ones (in Carrier and Wei, arXiv:cond-mat/0403409), while its gaps are usually too narrow, and its spin splittings have had only one test against measurement (Sakano et al., arXiv:1205.3005)."}, "notes": ["The bands, and so the gap, were made self-consistent with spin–orbit coupling, with no atom moved.", "The crystal has an inversion, which with time reversal keeps every level twofold, so no band's spins are split.", "Coordinates of k are in the reciprocal axes of the conventional cell.", "The remaining notes are on the crystal's structure and ground state.", "The gap of a halide in r²SCAN+rVV10 is typically 25 to 35% too narrow, by our tests."], "caution": "The crystal's structure or ground state is in some doubt; see the notes after the results.", "values": {"r²SCAN_gap_without_the_coupling_eV": 6.22, "r²SCAN_gap_with_the_coupling_eV": 6.22, "valence_top_at": "near k = (0.46, 0, 0.13)", "conduction_bottom_at": "Γ", "valence_spin_splitting_meV": 0, "valence_spin_splitting_coefficient_α_eV_Å": 0, "conduction_spin_splitting_meV": 0, "conduction_spin_splitting_coefficient_α_eV_Å": 0}, "structure": {"cell": {"a": 6.513, "b": 6.812, "c": 9.153, "beta": 110.02}, "sites": [["Rb", "2e", 0.1985, 0.25, 0.0289], ["Rb", "2e", 0.3448, 0.25, 0.6011], ["Be", "2e", 0.8284, 0.25, 0.2294], ["Cl", "2e", 0.6082, 0.25, 0.3413], ["Cl", "2e", 0.6729, 0.25, 0.9895], ["Cl", "4f", -0.0202, 0.5093, 0.7132]], "relaxed_in": "r²SCAN+rVV10", "starting_structure": "a calculated one, made by putting other elements into a structure from the Materials Project or the Crystallography Open Database and relaxing it with the learned potential PET-OMat"}, "ground_state": {"method": "r²SCAN+rVV10", "program": "dft", "energy_above_hull_meV_per_atom": 13, "magnetic_order": "none"}, "notes_on_the_results": {"notes": ["Without the coupling, neither edge is a threefold level that lies clear of the other bands, so no split-off energy is given.", "The remaining notes are on the crystal's structure and ground state.", "The crystal's relaxation moved far from the starting structure.", "The crystal lies 13 meV per atom above another structure of this formula, one built by analogy with a form of Rb₂ZnCl₄, in space group Pnma."]}, "run_times": {"this_property": ["r²SCAN single point, 2 runs (14 atoms): 10 s (24 k-points) and 24 s (96 k-points) on 4 vCPUs (Intel Xeon).", "r²SCAN single point with band energies (14 atoms, 24 k-points, bands at 85 k-points): 14 s on 16 vCPUs (Intel Xeon).", "r²SCAN single point with band energies (14 atoms, 24 k-points, bands at 25 k-points): 19 s on 4 vCPUs (Intel Xeon).", "r²SCAN+SOC single point with band energies (14 atoms, 24 k-points, with a search for the band edges over many further k-points): 14 s on 16 vCPUs (Intel Xeon).", "Together these used 11 vCPU-minutes."]}}